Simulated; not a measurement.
{"formula": "ZnAlPSe", "space_group": "R3m", "property": "point defect", "of": {"defect": "In on Zn's site"}, "method": {"name": "r²SCAN supercell at one k-point, searched from several starting structures in PBEsol, corrected for its size, and set against HSE06's band edges", "program": "VASP 6.6.1, with our DFT code for the band edges and the permittivity, and pydefect 0.10.1 for the correction"}, "notes": ["Charges from +1 to −1 were calculated, in a supercell of 48 atoms whose images lie 10.4 Å apart. There, at one mean-value k-point, away from Γ, VASP relaxed twelve defect structures with PBEsol, and then, with r²SCAN, the best at each charge that the defect held. A relaxation stops, often at its first step in the second functional, once it is predicted to gain under 4 meV more in the first or 8 meV in the second, and that gain is counted. One that runs out of steps may have up to 50 meV left. The size correction (after Kumagai and Oba) uses a static permittivity of 9.4 to 9.6 by axis.", "The remaining notes are on the crystal's structure and ground state.", "The gap in r²SCAN is typically 20 to 30% too narrow, by our tests."], "caution": "Some of these results are doubtful; see the notes after them.", "values": {"host_band_gap_eV": 2.91, "stable_charges": null, "transition_levels": [{"charges": "+1/0", "above_valence_band_eV": null, "below_conduction_band_eV": null}, {"charges": "0/-1", "above_valence_band_eV": null, "below_conduction_band_eV": null}], "formation_energy_with_fermi_level_at_valence_band_top_eV": {"+1": -1.03, "0": null, "-1": 4.17}, "formation_energy_with_fermi_level_in_mid_gap_eV": 0.42, "growth_for_these_energies": {"favours_the_defect": "most", "chemical_potentials_from_elements_at_0_K_eV": {"In": 0.0, "Zn": -0.34}, "in_equilibrium_with": ["the phases into which the crystal would decompose, in its place", "solid ZnSe from the Materials Project", "solid InSe from the Materials Project"]}, "unpaired_electrons": {"+1": 0, "0": 1, "-1": 0}}, "structure": {"cell": {"a": 3.924, "c": 19.337}, "sites": [["Zn", "3a", 0, 0, 0], ["Al", "3a", 0, 0, 0.4908], ["P", "3a", 0, 0, 0.1207], ["Se", "3a", 0, 0, 0.617]], "relaxed_in": "r²SCAN", "starting_structure": "a calculated one, made by putting other elements into a structure from the Materials Project or the Crystallography Open Database and relaxing it with the learned potential PET-OMat"}, "ground_state": {"method": "r²SCAN", "program": "our DFT code", "energy_above_hull_meV_per_atom": 9, "magnetic_order": "none"}, "notes_on_the_results": {"notes": ["Aligned by the mean electrostatic potential, HSE06's valence-band top lies 0.33 eV below r²SCAN's, and its conduction-band bottom 0.10 eV above r²SCAN's, whose gap is 2.49 eV with the supercell's settings. Unless it is said below, a deep level stays put while those edges move, so its depth changes by that edge's shift.", "The charges' crossing (+1/−1) lies 2.60 eV above the valence-band top.", "At a charge of +1, it has 1 P at 2.48 Å and 3 Se at 2.57 Å, where Zn had 1 P at 2.33 Å and 3 Se at 2.46 Å. At a charge of −1, it has 1 P at 2.61 Å, 2 Se at 2.69 Å, 1 Al at 2.93 Å and 2 Zn at 3.04 Å, where Zn had 1 P at 2.33 Å and 3 Se at 2.46 Å (of which 1 Se is now 3.35 Å away), and lies 1.2 Å off the site. At a charge of 0 the defect has the localised electron. 38% of its orbital is on one In, with 28% in all on two Se and 14% on one P nearby. The In's bond to P, of 2.48 Å, lengthens by 0.10 Å, and its 3 bonds to Se, of 2.57 Å, lengthen by between 0.11 and 0.22 Å. The In moves 0.37 Å relative to those neighbours.", "These energies put the crystal 9 meV per atom above its competing phases of other formulas, which is within the functional's error, so it is taken as level with them, which narrows the chemical potentials' range or fixes them.", "The following capture's numbers are only for information, and aren't settled, since the energy of one of its two charges isn't. At a charge of 0 the defect can capture a hole from the valence-band top, which frees 2.47 eV. The atoms then move, by 6.1 amu^½ Å in mass-weighted distance, and give 0.64 eV to phonons, so the emission peaks at 1.83 eV. Of that relaxation, 0.08 eV is the correction for the cell's size, mostly for the ions' polarisation beyond it. The motion and its forces are only those within the cell. By the forces that set off that motion, the phonons' mean energy is 24 meV, and so the Huang–Rhys factor is 27. That makes the band 0.29 eV wide at half its height in the cold, and 0.44 eV at 300 K. The two states' parabolas cross 1.3 eV up, which is the classical barrier to capture without light. Any error in HSE06's gap passes into these energies.", "At a charge of 0 the electron is loosely trapped. In our tests such ones came out up to 1.1 eV deeper than in HSE06, so that charge's energy and levels aren't settled.", "These numbers aren't settled, and are only for information. The charges that came out stable are +1, 0 and −1. With the Fermi level at the valence-band top, the formation energy came out at 1.44 eV at a charge of 0. A localised carrier's energy is from an orbital of the distorted cell without it, and moves with its band edge from r²SCAN to HSE06. Counted from the valence-band top, the runs put the level (+1/0) at 2.47 eV and the level (0/−1) at 2.72 eV.", "With the Fermi level less than 1.03 eV above the valence-band top its energy is below zero, so it would form until it had pushed the Fermi level back.", "Only the nearest neighbours are listed, so longer bonds may be left out. HSE06 often makes so wide a gap too narrow, by a few tenths of an eV or, in the widest, by over 2 eV, so levels may lie further from one edge or both than is given, and one just inside the true gap may be missed. The edges' error also passes into the formation energies of charged states, and of those with a shallow or localised carrier."], "on_the_method": {"known_error": "Twenty donors' levels were 0.15 eV from measured ones on average, but the seven deeper than 0.1 eV were 0.4 off and the worst 1.4; formation energies were 0.5 eV off for Schottky and Frenkel pairs, nearly all in halides, and a like calculation of neutral oxygen vacancies was 0.8 eV off."}}, "run_times": {"this_property": ["Our DFT code, r²SCAN single point (4 atoms, 108 k-points): 4 s on 4 vCPUs (Intel Xeon 6975P-C).", "Our DFT code, HSE06 single point (4 atoms, 108 k-points): 13 s on 16 vCPUs (AMD EPYC).", "Our DFT code, r²SCAN single point with band energies (4 atoms, 256 k-points, bands at 4 k-points): 7 s on 4 vCPUs (AMD EPYC).", "Our DFT code, r²SCAN DFPT Γ-point phonons, permittivity and Born charges with their ground state (4 atoms, 196 k-points, further k-points of its own for the field's response): 34 s on 4 vCPUs (AMD EPYC).", "pydefect, finite-size charge corrections, 17 runs: 2 to 4 s each on 4 vCPUs (AMD EPYC), summing to 42 s.", "Its runs, timed or not, include those on the perfect crystal, and any on an element, but not those behind its hull of competing phases."]}}